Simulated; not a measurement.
{"formula": "LaAg(SO4)2", "space_group": "P-3m1", "property": "band gap", "method": {"name": "HSE06, without phonons or spin–orbit coupling, but for the values that name the coupling", "program": "dft", "known_error": "In our tests on crystals other than halides to which it gave 4 to 6 eV, HSE06 missed 14 measured band gaps by 0.4 eV on average, nearly always too narrow, and 28 edges of absorption by as much, either way."}, "notes": ["The change that spin–orbit coupling makes to the gap is from HSE06 made self-consistent with it."], "caution": "The crystal's structure or ground state is in some doubt; see the notes after the results.", "structure": {"cell": {"a": 5.2, "c": 7.7}, "sites": [["Ag", "1a", 0, 0, 0], ["La", "1b", 0, 0, 0.5], ["S", "2d", "1/3", "2/3", 0.3055], ["O", "2d", "1/3", "2/3", 0.4998], ["O", "6i", 0.1777, 0.8223, 0.2456]], "relaxed_in": "r²SCAN", "starting_structure": "a calculated one from the Alexandria database"}, "values": {"band_gap_eV": 5.61, "gap_type": "indirect", "valence_top_at": "M", "conduction_bottom_at": "Γ", "least_direct_gap_eV": 5.73, "least_direct_gap_at": "Γ", "band_gap_with_spin_orbit_eV": 5.54, "valence_top_with_spin_orbit_at": "A", "least_direct_gap_with_spin_orbit_eV": 5.63}, "ground_state": {"method": "r²SCAN", "program": "dft", "energy_above_hull_meV_per_atom": 45, "band_gap_eV": 3.95, "magnetic_order": "none"}, "notes_on_the_results": {"notes": ["The remaining notes are on the crystal's structure and ground state.", "The crystal lies 45 meV per atom above another structure of this formula, one built by analogy with a form of NaLaS₂O₈, in space group P-1."]}, "run_times": {"this_property": ["HSE06 single point with band energies (12 atoms, 36 k-points, bands at 3 k-points): 16 s on 16 vCPUs (Intel Xeon).", "r²SCAN+SOC single point with band energies (12 atoms, 36 k-points, with a search for the band edges over many further k-points): 11 s on 16 vCPUs (Intel Xeon).", "HSE06+SOC single point with band energies (12 atoms, 36 k-points, bands at 1 k-point): 2.3 min on 16 vCPUs (Intel Xeon).", "Together these used 44 vCPU-minutes."]}}